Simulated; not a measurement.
{"formula": "SbSiSe3", "space_group": "R-3", "property": "lattice thermal conductivity", "of": {"temperature_K": 600}, "method": {"name": "the phonons' Boltzmann equation with three-phonon, four-phonon and isotope scattering, and wave-like tunnelling between branches, on forces from r²SCAN+rVV10", "program": "The DFT code, phono3py 4.13 and FourPhonon 1.3, with our own scripts for the force constants", "known_error": "In our tests near 300 K, some in PBEsol, crystals that were too anharmonic for this method or had imaginary modes came out at 0.3 to 4 times the measured value."}, "notes": ["The crystal is taken as perfectly ordered, and any mixing of its elements on one kind of site, as in a solid solution, would usually lower the conductivity, and greatly if their masses differ widely.", "Wavevectors q are in the reciprocal axes of the conventional cell.", "The values leave out spin–orbit coupling.", "The remaining notes are on the crystal's structure and ground state.", "Without spin–orbit coupling, a narrow gap in r²SCAN+rVV10 of a compound of Sb, Te, Hg or Tl can be too wide as well as too narrow."], "caution": "Some of these results are doubtful; see the notes after them.", "structure": {"cell": {"a": 6.701, "c": 20.375}, "sites": [["Sb", "6c", 0, 0, 0.1663], ["Si", "6c", 0, 0, 0.4439], ["Se", "18f", 0.0004, 0.3259, 0.5902]], "relaxed_in": "r²SCAN+rVV10", "starting_structure": "a guess, made by putting other elements into a known structure and scaling its cell"}, "values": {"conductivity_W_per_m_K": null}, "ground_state": {"method": "r²SCAN+rVV10", "program": "dft", "energy_above_hull_meV_per_atom": 24, "magnetic_order": "none"}, "notes_on_the_results": {"notes": ["The conductivity isn't settled, since at 600 K the calculated widths of its phonons are on average 9.0% of their frequencies, and we trust this perturbation theory only up to 8%. The fitted force constants give no imaginary phonon.", "Much of the heat would pass by tunnelling between modes, which this method overestimates in a crystal of weakly bound layers, chains or molecules. The solution itself came to 0.96 W/(m K), as a mean over directions. That and the figures below may be far off, and count as no values. In our tests, crystals that were too anharmonic mostly came out at 0.4 to 0.9 times their measured conductivities, but CuI at 4 times. The force constants were fitted to the forces in 142 randomly displaced supercells, with Born charges found by perturbation theory with r²SCAN.", "By direction, the solution came to 1.22 W/(m K) in the plane of a and b, and 0.42 along c. The lowest isn't settled, since much of it is tunnelling between modes, which this method overestimates across weakly bound layers or chains.", "The heat capacity is 1.54 MJ/(m³ K). In displacements as large as classical thermal motion's, the cubic forces are 24% of the harmonic ones. The strongest bonds set that figure, which says little of a loosely held atom. Over all the modes, most of which carry little heat, the phonons' widths are on average 9.0% of their frequencies. Four-phonon collisions make 18% of the scattering of those that carry the heat.", "Half of the heat is carried by phonons below 27 cm⁻¹, and nine tenths below 79, in a spectrum that reaches 541 and whose widest gap runs from 420 to 540. Half is carried by free paths of over 14 nm, in modes that hold 0.92% of the heat capacity. Half is carried by phonons that are faster than 1.9 km/s, and half by those that live longer than 7.6 ps. These medians follow whichever modes still carry the heat, so more scattering can raise them.", "By frequency, in steps of 20 cm⁻¹ from zero, the shares of the heat are 24, 45, 14, 7, 4 and 2%, with 4% above 120. By branch, counted from the lowest at each wavevector, the first 6 carry 31, 25, 17, 10, 4 and 2%, and the other 24 together 10%.", "These are the 8 modes with the largest shares of the heat on this mesh of 1,089 wavevectors, each with its number of equivalent wavevectors, its frequency, speed and lifetime, and their joint share: branch 3 at q = (1/11, 0, 0), ×6, 21 cm⁻¹, 3.9 km/s, 13 ps, 4.3%; branch 3 at q = (0, 1/11, 1/3), ×6, 23 cm⁻¹, 3.6 km/s, 12 ps, 2.9%; branch 1 at q = (0, 1/11, 1/3), ×6, 13 cm⁻¹, 2.5 km/s, 24 ps, 2.9%; branch 2 at q = (1/11, 0, 0), ×6, 12 cm⁻¹, 2.3 km/s, 25 ps, 2.9%; branch 3 at q = (1/11, 0, 1/3), ×6, 23 cm⁻¹, 3.6 km/s, 11 ps, 2.8%; branch 2 at q = (0, 1/11, 1/3), ×6, 14 cm⁻¹, 1.9 km/s, 30 ps, 2.2%; branch 1 at q = (1/11, 0, 1/3), ×6, 12 cm⁻¹, 2.2 km/s, 21 ps, 2.0%; branch 1 at q = (1/11, 0, 0), ×6, 7 cm⁻¹, 1.4 km/s, 50 ps, 2.0%. The modes nearest Γ also stand for the longer waves that the mesh misses, so their shares, and those of the lowest frequencies, depend on the mesh. The four-phonon rates are sampled at random, so the lifetime and share of a mode that is scattered mostly that way can be far off.", "It would be 19% higher without four-phonon scattering, the same with one isotope of each element, and the same by relaxation times, which treat every collision as resisting the flow. Tunnelling between modes gives 27% of it, or 0.26 W/(m K), which is left out of the shares of the heat above. Our own correction for the longest sound waves, which phono3py's mesh samples poorly, gives 8% of the conductivity. In grains of 100 nm, whose walls scatter every phonon, it is 0.83 W/(m K), or 86% as much. Of the heat in those grains, tunnelling aside, half is carried below 31 cm⁻¹ and nine tenths below 89, and the lowest three branches carry 68%. Tunnelling isn't calculated again for the mean values without four-phonon scattering, with one isotope of each element and in grains, but is held at 0.26 W/(m K).", "By the fitted force constants, the lowest optical mode at Γ is 39 cm⁻¹, moving the atoms mostly along c, with 96% of its kinetic energy on Sb; and the lowest mode of the waves that double the cell, at q = (0, 0, 3/2), is 19 cm⁻¹, moving the atoms mostly perpendicular to c, with 55% of its kinetic energy on Se and 38% on Sb. Under 40 cm⁻¹ the fit can be off by tens of cm⁻¹, and can hide a weak instability.", "At 600 K its phonons are strongly damped. Heat then also shifts their frequencies, which is left out, and can change the value by a third or more.", "A separate calculation of its harmonic spectrum, by frozen waves, found no imaginary mode at its own wavevectors."]}, "run_times": {"this_property": ["Drawing of randomly displaced supercells: 1 s on 4 vCPUs (AMD EPYC).", "r²SCAN+rVV10 single point, 146 runs: from 6 s (30 atoms, 9 k-points) to 37 s (30 atoms, 24 k-points) on 16 vCPUs, summing to 39 min.", "r²SCAN DFPT permittivity and Born charges with their ground state (10 atoms, 196 k-points, 8×8×8 k-mesh for the density and further k-points of its own for the field's response): 3.0 min on 16 vCPUs (AMD EPYC).", "phono3py and FourPhonon, phonon Boltzmann transport with three-phonon scattering and randomly sampled four-phonon processes, after a fit of force constants to given forces (10 atoms, 1,089 three-phonon q-points): 2.8 min on 16 vCPUs (AMD EPYC).", "Together these used 12 vCPU-hours."]}}